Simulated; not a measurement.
{"what": "One C atom of 25 eV hits bare Mo(110), along the normal, as an ion from a plasma would", "aimed_at": "point 1 of an evenly scattered sequence", "series": "Other records change one of the energy, the projectile, the angle, the aim and the surface.", "method": "Born–Oppenheimer dynamics on r²SCAN forces from plane-wave PAW DFT in VASP, at a cutoff of 400 eV, with the PAW files Mo_sv_GW and C_GW_new, the Γ point, Gaussian smearing of 0.2 eV and no dipole correction. Our script moved the atoms by velocity Verlet, with a varying time step. The slab was relaxed in r²SCAN, to forces of 0.03 eV/Å, and starts at rest, with no thermal or zero-point motion. The C arrives as a neutral atom with 25 eV far from the surface, and stands for an ion that has been neutralised on its way in. It starts 1.0 Å beyond a bond's length, without spin, which the metal would soon quench, and at the speed that gives the total energy of the spin-polarised atom far away. The atoms at the slab's back are on weak springs, with friction and a mass of at least 16 daltons, so that they take up the shock as a deep solid would. Atoms over 5.4 Å to the side of the first contact have a weaker friction, which takes up what would have spread sideways, unless the projectile has touched them or they're off their sites. Spin-polarised states are tried as atoms come loose, but only for H and for those with two or more unpaired electrons when free, and not always for fast ones, which can be taken out from 1 Å beyond a bond's length. If a trial's state is lower, and the atom or group that gains the moment is loose, that gets the difference back as motion, having been pulled back by too high a state. Otherwise the difference is lost. Whatever comes clear of the slab is taken out of the cell, and its energy is corrected for the rest of its way by calculating it and the slab apart. The run ends 60 fs after the last atom had 1 eV or was on its way out, or at a limit of time or steps. It goes on for up to 510 fs after the hardest collision while a halogen, or a projectile heavier than He, is driven in and most of the energy is potential, since it may then rebound. If a bond has changed, an atom other than H is over 2 Å from its place, or the slab has gained or lost an atom, it's then relaxed with its back held, which is a sudden quench.", "surface": "The slab was cut from the bulk crystal, with 5 atomic layers. The lowest 2 are held at the bulk's places. For this impact it was repeated sideways, to 2.17 times the area. The cell is Mo₁₃₀, over 182 Å², and 8.8 Å thick. Here only 26 atoms count as its back, and the rest are free.", "known_errors": "This is one trajectory, and no yield or mean. The first collision changes smoothly with the aim and the energy, but what leaves and what damage stays can change wholly with a shift of a few tenths of an Å, as a real surface's vibrations would bring. The surface is undamaged, where one under a plasma is soon disordered. The electrons stay in their ground state, so an ion's neutralisation energy and any heating of the electrons are left out. Along the part of its path that lies no more than 1 Å outside the slab, Lindhard and Scharff's formula puts the projectile's loss to them at 3.9 eV (15% of its energy), which is only a rough guide for so slow an atom. The usual cells' sizes and frictions were tested with the learned potential NEP89 and a ZBL repulsion, on 780 impacts of Ar at 25 to 75 eV on 13 surfaces, against cells of about 800 to 1,500 atoms, which for the amorphous ones were wider but no deeper. The projectile's fate was the same in 97%, and the energy that it kept differed by a mean 0.4% of the impact's. Where either cell lost an atom off its top, both lost as many in about 70%. The counts of broken bonds differed by 28% of their mean. This sort of impact hasn't been checked against measurements.", "doubts": ["Some of these results are doubtful; see the notes after them."], "depths": "Depths count down from the host's top, which is the highest atom of its own elements in the slab at rest, outside any loose molecule, and are negative above that. Bonds are judged by distance.", "first_atoms_near_the_line_of_flight_in_r²SCAN": [{"atom": "Mo", "depth_Å": 0.0, "off_the_line_by_Å": 0.87, "bonded_to": "10 Mo", "its_shortest_bond_Å": 2.64, "Bader_charge_e": -0.06}, {"atom": "Mo", "depth_Å": 2.12, "off_the_line_by_Å": 0.84, "bonded_to": "14 Mo", "its_shortest_bond_Å": 2.64, "Bader_charge_e": 0.06}, {"atom": "Mo", "depth_Å": 4.37, "off_the_line_by_Å": 0.87, "bonded_to": "14 Mo", "its_shortest_bond_Å": 2.72, "Bader_charge_e": 0.02}, {"atom": "Mo", "depth_Å": 6.62, "off_the_line_by_Å": 0.84, "bonded_to": "14 Mo", "its_shortest_bond_Å": 2.64, "Bader_charge_e": 0.05}], "outcome_in_r²SCAN": "The C stays, and once relaxed lies 1.1 Å above the host's top, bonded to 4 Mo (1.97 to 2.40 Å). Nothing leaves within 617 fs. Once relaxed, the slab's remaining atoms are within 0.2 Å of their places, and no bond between them is broken or new.", "the_trajectory_in_r²SCAN": {"fs": 617, "steps": 400, "the_projectile's_greatest_depth_Å": 0.79, "its_closest_approaches_Å": {"Mo": 1.22}, "greatest_kinetic_energy_of_one_of_the_slab's_atoms_eV": {"Mo": {"in_the_trajectory": 6.68, "from_a_head-on_collision_of_two_free_atoms": 9.89}}, "where_the_energy_is_at_the_end_eV": {"the_motion_of_all_that_left": 0.0, "the_motion_of_all_that_stayed": 6.44, "potential_energy": 1.1, "taken_up_by_friction": 17.2, "lost_by_the_total's_error": 0.26}, "some_steps": {"columns": ["fs", "the projectile's depth, Å", "its kinetic energy, eV", "its nearest atom, Å", "the slab's kinetic energy, eV", "the potential energy, eV"], "rows": [[0.5, -3.11, 25.01, "Mo 3.23", 0.0, -0.01], [3.5, -2.48, 27.1, "Mo 2.62", 0.0, -2.09], [6.5, -1.85, 29.93, "Mo 2.03", 0.02, -4.97], [9.4, -1.22, 28.26, "Mo 1.48", 0.02, -3.34], [12.2, -0.71, 16.55, "Mo 1.22", 0.91, 7.61], [12.7, -0.64, 17.04, "Mo 1.24", 1.48, 6.51], [16.1, -0.34, 24.9, "Mo 1.69", 3.83, -3.81], [19.5, -0.12, 15.11, "Mo 1.34", 4.57, 5.29], [99.9, -1.32, 4.0, "Mo 1.94", 8.19, 11.64], [233.8, -2.64, 0.07, "Mo 2.14", 8.49, 9.79], [409.2, -1.62, 1.27, "Mo 2.12", 7.75, 4.06], [595.9, -1.72, 0.26, "Mo 1.84", 6.03, 1.69]]}}, "the_hardest_collision": {"about": "The step with the greatest force on the projectile, before anything had left. Its potential energy counts from the slab at rest and the projectile far away, and is a single point in each method on r²SCAN's structures. ", "fs": 12.2, "depth_Å": -0.71, "nearest_atom": "Mo", "distance_Å": 1.22, "r²SCAN_force_eV_per_Å": 72.4, "the_projectile's_kinetic_energy_eV": 16.55, "potential_energy_eV": {"r²SCAN": 7.61, "r²SCAN+rVV10": 7.51, "PBEsol": 6.96, "RPBE": 8.32}, "the_methods'_spread": "1.36 eV, which is 5% of the impact's energy", "potential_energy_in_tests_eV": {"r²SCAN with more k-points": 7.8}}, "afterwards": {"about": "The slab was relaxed in r²SCAN to forces of 0.06 eV/Å, which can leave a few tenths of an eV of strain. The lasting energy is that of this slab over the untouched slab's and the free projectile's. The other methods' are single points on r²SCAN's structures. One k-point couples the damage to its periodic images, so each method's value includes +0.27 eV, by which a shifted 2×2 mesh changes r²SCAN's on the same structures.", "lasting_energy_eV (negative is downhill)": {"r²SCAN": -7.48, "r²SCAN+rVV10": -7.61, "PBEsol": -8.16, "RPBE": -7.04}, "methods_on_its_sign": "they agree", "the_projectile's_place": "2.74 -4.01 1.14"}, "starting_structure": {"about": "36 atoms at and beneath the first contact, relaxed in r²SCAN. All places are in Cartesian Å, with x and y from the aim, and z from the host's top. The line of flight crosses x = y = 0 at z = 2.00.", "cell": [[8.532, -10.725, 0.0], [13.745, 4.022, 0.0], [0.0, 0.0, 22.8]], "atoms": ["Mo -0.59 -0.64 0.00", "Mo -0.11 2.04 0.00", "Mo 2.26 0.70 0.00", "Mo 1.78 -1.98 0.00", "Mo -2.95 0.70 0.00", "Mo -1.06 -3.32 0.00", "Mo -3.43 -1.98 0.00", "Mo -2.48 3.38 0.00", "Mo 2.73 3.38 0.00", "Mo 4.63 -0.64 0.00", "Mo 0.36 4.72 0.00", "Mo 1.31 -4.66 0.00", "Mo 4.15 -3.32 0.00", "Mo 5.10 2.04 0.00", "Mo -5.33 2.04 0.00", "Mo -5.80 -0.64 0.00", "Mo 0.84 0.03 -2.12", "Mo -1.53 1.37 -2.12", "Mo -2.01 -1.31 -2.12", "Mo 0.36 -2.65 -2.12", "Mo 1.31 2.71 -2.12", "Mo 3.21 -1.31 -2.12", "Mo 3.68 1.37 -2.12", "Mo -1.06 4.05 -2.12", "Mo -4.38 0.03 -2.12", "Mo -2.48 -3.99 -2.12", "Mo -3.90 2.71 -2.12", "Mo 2.73 -3.99 -2.12", "Mo -0.11 -5.33 -2.12", "Mo -0.59 -0.64 -4.37", "Mo -0.11 2.04 -4.37", "Mo 2.26 0.70 -4.37", "Mo 1.78 -1.98 -4.37", "Mo -2.96 0.70 -4.37", "Mo -1.06 -3.32 -4.37", "Mo -3.43 -1.98 -4.37"]}, "notes_on_the_results": {"doubts": ["The run reached its limit of steps at 617 fs, so more might yet have happened."]}, "run_times": ["r²SCAN relaxation in VASP, 2 runs (130 atoms): 4,029 to 4,378 s each on 32 vCPUs (AMD EPYC).", "single points of a free atom or molecule in VASP, in several spin states (r²SCAN) (1 atoms): 41 s on 16 vCPUs (Intel Xeon).", "a leg of a r²SCAN trajectory in VASP, 9 runs (131 atoms): 9,006 to 12,313 s each on 32 vCPUs (AMD EPYC, Intel Xeon).", "single points in VASP (r²SCAN, r²SCAN+rVV10, PBEsol, RPBE), 3 runs (130 to 131 atoms): 2,058 to 2,795 s each on 32 vCPUs (AMD EPYC, Intel Xeon).", "single points of a free atom or molecule in VASP, in several spin states (r²SCAN, r²SCAN+rVV10, PBEsol, RPBE) (1 atoms): 68 s on 16 vCPUs (Intel Xeon).", "r²SCAN relaxation in VASP, after an impact (131 atoms): 4,342 s on 32 vCPUs (Intel Xeon).", "single point in VASP (r²SCAN), 3 runs (130 to 131 atoms): 3,817 to 5,155 s each on 32 vCPUs (AMD EPYC, Intel Xeon).", "r²SCAN single point in VASP, with Bader's charges by critic2 (130 atoms): 1,314 s on 32 vCPUs (AMD EPYC)."]}